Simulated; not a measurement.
{"formula": "Al2Te5", "space_group": "I4/m", "property": "Bader charges", "method": {"name": "r²SCAN+rVV10, with Bader's analysis of the density", "program": "our DFT code", "known_error": "In our tests on over 100 crystals, our DFT code's and VASP's mean charges of an element differed by 0.01 e in the median, and by about 0.3 e at most, in perchlorates, where our DFT code's match a calculation with all the electrons."}, "notes": ["Sites are numbered by element in the order of the structure's list, and are given only where an element's atoms differ by 0.05 e or more.", "A Bader charge is not an oxidation state: in a salt it's usually smaller, and in an alloy it also counts how the atoms share the space.", "Our own script averages the atoms' charges, and gives any maximum of the density on a bond between two like atoms of a non-metal or metalloid to those atoms.", "The values leave out spin–orbit coupling.", "The remaining notes are on the crystal's structure and ground state.", "The gap in r²SCAN+rVV10 is typically 20 to 30% too narrow, by our tests.", "With spin–orbit coupling a gap in r²SCAN+rVV10 is usually too narrow, so it needn't be nearer the real one than the gap without."], "values": {"mean_charges_e": {"Al": 1.96, "Te": -0.79}, "charges_of_unlike_sites_e": {"Te1": 0.15, "Te2": -1.02}, "mean_basin_volumes_Å3": {"Al": 8.3, "Te": 41.2}}, "structure": {"cell": {"a": 8.051, "c": 6.874}, "sites": [["Al", "4d", 0, 0.5, 0.25], ["Te", "2a", 0, 0, 0], ["Te", "8h", 0.1827, 0.3299, 0]], "relaxed_in": "r²SCAN+rVV10", "starting_structure": "a calculated one from the Alexandria database"}, "ground_state": {"method": "r²SCAN+rVV10", "program": "our DFT code", "energy_above_hull_meV_per_atom": 0, "magnetic_order": "none"}, "run_times": {"this_property": ["Our DFT code, r²SCAN+rVV10 single point with Bader charges (7 atoms, 192 k-points): 23 s on 4 vCPUs (AMD EPYC)."]}}